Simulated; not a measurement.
{"formula": "Pd3Pt2Ag", "space_group": "P4/mmm", "property": "surface energy and work function", "of": {"face": "(1 0 0)", "termination": "half a plane of Pd, with Pt2Ag at 1.39 Å beneath it as cut"}, "method": {"name": "r²SCAN on a slab", "program": "dft", "known_error": "In our r²SCAN tests on four faces of Fe and Ni, work functions were 0.25 to 1.0 eV too low, and Fe's mean surface energy matched measurement; other magnets' are untested."}, "notes": ["The slab was started in the crystal's magnetic order, and no other was tried at the face.", "The surface stress is rough: in our test on one face of a metal, it went from 0.8 to 1.9 N/m with the mesh and the thickness.", "The moments are sizes, for each element's outermost atoms, however deep those lie. Each is within a sphere whose radius is about 0.4 of its atom's shortest bond, so a change in that bond at the face changes the value by that alone.", "The cut leaves half of one plane on each side, and a face that ends in a whole plane can have very different values.", "The slab is bare and stoichiometric. A learned potential (PET-OMat) chose its cut and starting positions, from which r²SCAN relaxed it. A reconstruction may have been missed, and no other thickness was tried.", "The values leave out spin–orbit coupling."], "caution": "The crystal's structure or ground state is in some doubt; see the notes after the results.", "values": {"surface_energy_J_per_m2": 1.75, "work_function_eV": 4.82, "tensile_surface_stress_averaged_over_directions_N_per_m": 1.7, "outer_atoms_move_out_from_slab_middle_A": {"Pd": {"least": -0.25, "greatest": -0.14}}, "moment_within_spheres_of_topmost_atoms_μB": {"Pd": 0.11}, "their_moment_within_spheres_in_the_crystal_μB": {"Pd": 0.21}}, "structure": {"cell": {"a": 2.774, "c": 11.987}, "sites": [["Pd", "1a", 0, 0, 0], ["Pd", "2g", 0, 0, 0.3276], ["Pt", "2h", 0.5, 0.5, 0.1632], ["Ag", "1d", 0.5, 0.5, 0.5]], "relaxed_in": "r²SCAN", "starting_structure": "a calculated one from the Alexandria database", "slab": {"atoms": 48, "thickness_A": 11.1, "surface_cell": {"a": 2.77, "b": 23.97, "gamma": 90.0}}}, "ground_state": {"method": "r²SCAN", "program": "dft", "energy_above_hull_meV_per_atom": 20, "magnetic_order": "ferromagnetic", "kind_of_order_is_decided_in_this_method": false}, "notes_on_the_results": {"notes": ["The cut breaks 24.1 Pd–Pt (2.77 to 2.78 Å), 12.0 Pd–Ag (2.85 Å), 9.0 Pd–Pd (2.77 Å), 6.0 Pt–Pt (2.77 Å) and 3.0 Ag–Ag (2.77 Å) bonds per nm², for the two new faces together.", "Another cut of this face gives 1.75 J/m², as the mean of its two sides.", "Another cut of this face gives 1.7 J/m².", "The remaining notes are on the crystal's structure and ground state.", "The magnetic order is undecided, since the lowest states are too close to rank with confidence. DFT often gives a metal weak moments that the real one lacks, so this one's may not be real.", "Spin–orbit coupling takes the ground state's largest spin moment from 0.42 to 0.13 μB."]}, "run_times": {"this_property": ["The learned potential PET-OMat, first guess at the structure, which DFT may not use (6 atoms): 9 s on 4 vCPUs (AMD EPYC).", "The learned potential PET-OMat, screening and relaxations of candidate slabs, 3 runs (at most 96 atoms): from 32 s (1 face) to 2.4 min (14 faces) on 16 vCPUs (AMD EPYC), summing to 3.7 min.", "r²SCAN relaxation in a fixed cell, 11 runs (spin-polarised, cell with vacuum): from 13 s (6 atoms, 169 k-points, 3 steps) to 8.7 min (48 atoms, 26 k-points, 5 steps) on 16 vCPUs, summing to 27 min.", "r²SCAN single point, 2 runs (6 atoms, 400 k-points, spin-polarised, cell with vacuum): 70 s to 1.7 min each on 4 vCPUs (Intel Xeon).", "r²SCAN single point, 10 runs: from 16 s (12 atoms, 1,440 k-points) to 6.0 min (48 atoms, 60 k-points, spin-polarised, cell with vacuum) on 16 vCPUs, summing to 20 min.", "Together these used 14 vCPU-hours.", "These runs were for 6 cuts of its faces together."]}}